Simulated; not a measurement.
{"formula": "PuRh2", "space_group": "Fd-3m", "property": "Bader charges", "method": {"name": "r²SCAN, with Bader's analysis of the density", "program": "our DFT code", "known_error": "In our tests on over 100 crystals, our DFT code's and VASP's mean charges of an element differed by 0.01 e in the median, and by about 0.3 e at most, in perchlorates, where our DFT code's match a calculation with all the electrons."}, "notes": ["A Bader charge is not an oxidation state: in a salt it's usually smaller, and in an alloy it also counts how the atoms share the space.", "Our own script averages the atoms' charges, and gives any maximum of the density on a bond between two like atoms of a non-metal or metalloid to those atoms.", "Electrons between the atoms, as in an electride, count as an atom's unless the density has a maximum there.", "The values leave out spin–orbit coupling.", "The remaining notes are on the crystal's structure and ground state.", "A partly filled 5f shell has several states in r²SCAN, and a calculation can end in one that is up to 0.1 eV per atom above the lowest, with another gap and another ranking of the magnetic orders. In our tests, r²SCAN's volumes for metals with moments on plutonium ran from 6% too small to 10% too large.", "The ground state's moments on plutonium are the spins alone, without the orbital moments that spin–orbit coupling brings. The real moments on plutonium, and their order, may be quite different, and in many such metals they vanish.", "DFT can miss strong correlation in the 5f bands of plutonium, so the real states at the Fermi level may be quite different.", "r²SCAN can give a metal moments that are too large, or that the real one lacks, and can choose the wrong order."], "caution": "The crystal's structure or ground state is in some doubt; see the notes after the results.", "structure": {"origin_choice": 2, "cell": {"a": 7.519}, "sites": [["Pu", "8a", 0.125, 0.125, 0.125], ["Rh", "16d", 0.5, 0.5, 0.5]], "relaxed_in": "r²SCAN", "starting_structure": "a measured one from the Crystallography Open Database"}, "values": {"mean_charges_e": {"Pu": 1.25, "Rh": -0.63}, "mean_basin_volumes_Å3": {"Pu": 19.0, "Rh": 17.1}}, "ground_state": {"method": "r²SCAN", "program": "our DFT code", "energy_above_hull_meV_per_atom": 0, "magnetic_order": "ferromagnetic", "kind_of_order_is_decided_in_this_method": false}, "notes_on_the_results": {"notes": ["The remaining notes are on the crystal's structure and ground state.", "The magnetic order is undecided, since an order that lay near or below parallel spins in rougher runs has no final run on this structure.", "A distortion to a lower symmetry shifts atoms by up to 0.03 Å, which is averaged out in the structure that is given.", "Spin–orbit coupling takes the ground state's density of states at the Fermi level from 1.13 to 1.44 per eV per atom. So large a change may come from a sharp peak, and is then unreliable."]}, "run_times": {"this_property": ["Our DFT code, r²SCAN single point with Bader charges (24 atoms, 256 k-points, spin-polarised): 52 min on 32 vCPUs (Intel Xeon)."]}}